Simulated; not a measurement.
{"formula": "TaSiSe", "space_group": "P4/nmm", "property": "plasma frequency and Fermi velocity", "method": {"name": "r²SCAN+rVV10", "program": "The DFT code and BoltzTraP2 26.3.1", "known_error": "In our tests on 28 metals, its plasma frequencies missed the measured ones by 13% in the median and were mostly too high, most of all in the magnets Fe and FeSn, at 1.7 and 2.6 times the measured."}, "notes": ["BoltzTraP2 interpolated the bands from 440 irreducible k-points. The sums over the Fermi surface are at 300 K, without spin–orbit coupling. The plasma frequency is Drude's, unscreened. All electrons are taken to have one mean free path λ, which isn't calculated. Correlations that make electrons heavier are left out."], "structure": {"origin_choice": 2, "cell": {"a": 3.408, "c": 9.521}, "sites": [["Ta", "2c", 0.25, 0.25, 0.2078], ["Si", "2a", 0.75, 0.25, 0], ["Se", "2c", 0.25, 0.25, 0.6604]], "relaxed_in": "r²SCAN+rVV10", "starting_structure": "a calculated one from the Alexandria database"}, "values": {"plasma_frequency_eV": 3.8, "rms_fermi_velocity_1e5_m_per_s": 5.17, "resistivity_times_mean_free_path_1e-16_ohm_m2": 18.6, "lowest_plasma_frequency_eV": 1.8, "highest_plasma_frequency_eV": 4.47, "resistivity_times_mean_free_path_along_best_axis_1e-16_ohm_m2": 13.3, "resistivity_times_mean_free_path_along_worst_axis_1e-16_ohm_m2": 85.4}, "ground_state": {"method": "r²SCAN+rVV10", "program": "dft", "energy_above_hull_meV_per_atom": 70, "magnetic_order": "none"}, "notes_on_the_results": {"notes": ["The plasma frequency is 4.47 eV in the ab plane and 1.80 along c, with a root mean square of 3.80. On their own k-mesh, these sums have 0.38 states per eV and atom at the Fermi level.", "The resistivity times λ is 13.3 × 10⁻¹⁶ Ω m² in the ab plane and 85.4 along c, with a harmonic mean of 18.6."]}, "run_times": {"this_property": ["r²SCAN+rVV10 single point with band energies, 2 runs (6 atoms, 384 k-points): 10 s (bands at 84 k-points) and 10 s (bands at 192 k-points) on 4 vCPUs (AMD EPYC).", "r²SCAN+rVV10 single point with band energies, 3 runs (6 atoms, 384 k-points): from 7 s (bands at 440 k-points) to 8 s (bands at 320 k-points) on 16 vCPUs (AMD EPYC), summing to 22 s.", "BoltzTraP2, band interpolation and Boltzmann transport, 3 runs (6 atoms, 3 bands): from 3 s (84 irreducible k-points) to 4 s (440 irreducible k-points) on 4 vCPUs (AMD EPYC), summing to 10 s.", "Together these used 7.9 vCPU-minutes."]}}